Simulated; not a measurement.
{"film": "amorphous In–Ga–Zn oxide (In:Ga:Zn = 1:4:1)", "defect": "one added H", "method": "Plane-wave PAW DFT in VASP 6.6.1, with the potentials In_d, Ga_d_GW, Zn, O and H, at 450 eV, in a periodic amorphous cell of about 72 metal atoms, made self-consistent at the one k-point (¼, ¼, ¼). Each run begins with a rough one in PBEsol, which in a charged cell gives a BRMIX warning, as it starts from neutral atoms. Every run is a single point at a structure that r²SCAN relaxed in our DFT code, in a cell that a learned potential had quenched. A defect's structure is a minimum from a search about one site. It needn't be the lowest there, nor its charge the stable one. The cell has one defect for about 100 O, and a uniform background cancels any charge. Its O are matched to the perfect film's by the least movement, which also names any vacant site, and a distance from the defect is from the nearest of that site and its H. r²SCAN and LAK are meta-GGAs, and HSE06 is a screened hybrid. A quadrupole coupling, as NMR sees it, is C_Q = eQV_zz/h, where V_zz is the largest principal value in size of the electric field gradient at the nucleus, with the atoms at rest and no spin. η is that tensor's asymmetry, from 0 to 1, and near 1 the sign of C_Q means little. Q is 2.85783 for ²H, −25.58 for ¹⁷O, 772 for ¹¹⁵In, 107 for ⁷¹Ga and 122 for ⁶⁷Zn, in mb (Pyykkö, Mol. Phys. 116, 1328, 2018), the last good to 8%. The cores are frozen, so their polarisation is left out. The atoms described are any H, any hydroxyl's O, the nearest metal to any H on metal and, where electrons are trapped, the nearby metal or pair of metals whose spheres gain most s electrons in r²SCAN. Beside an H, those must also match the metals that hold the electrons in our DFT code. If that leaves no O or no metal, the most changed one is added, which is that within 4 Å whose 1s level the defect moves most, up or down. In, Ga and Zn count as bonded to O within 2.65, 2.35 and 2.5 Å, and to H within 2.45, 2.2 and 2.25, and H to O within 1.3.", "film's_making": "The film is modelled by 8 cubic, periodic and stoichiometric cells of 174 atoms, with no surface and no hydrogen of their own. A learned potential cooled each from a melt, at 10 K/ps from 1,900 to 700 K, at no pressure. r²SCAN relaxed the cells to zero pressure, though a cube keeps a shear stress of about 1 GPa, and aged them: it put a vacancy (neutral, and +2) or a proton at each O, or a hydride beside each metal atom, relaxed, undid that and relaxed again, and kept any form that was over 0.04 eV lower with no O–O or metal–metal bond. A wider search can still find lower ones. A sputtered or ALD film isn't made so, and its structure may differ.", "known_errors": "Against PySCF's r²SCAN with all electrons in 11 small molecules, the gradients at In, Ga and Zn were on average 10 to 12% too small with the usual potentials, and 2 to 4% with semicore ones, which free the next s and p shells. With either they were about 4% too small at O, and 3% too large at H. In four cells of amorphous InGaZnO₄, semicore potentials raised In's by 10%, Ga's by 9% and Zn's by 4%. No value here is corrected for that. In five defects' cells with the usual potentials, a cutoff of 600 eV or four k-points moved an element's in r²SCAN by under 1% on average. No larger cell was tried, and no second code has repeated a film.", "lab_check": "Against seven measured couplings of Zn, Ga and O in crystalline oxides and hydroxides, r²SCAN's median miss was 20%, which misses our bar of 15%, LAK's 20% and HSE06's 18%. r²SCAN's were 20 to 26% too small at three Ga, 43% at the one Zn, and up to 17% too large at three O. With semicore potentials, which we tried afterwards, its median miss was 18%. We found none at In or H, or in a film.", "series": "Quadrupole couplings: added H atoms in amorphous In–Ga–Zn oxide (In:Ga:Zn = 1:4:1)", "cell": {"name": "cell 3, site 129", "atoms_with_no_defect": "In12 Ga48 Zn12 O102", "side_Å": 12.95, "film's_density_g/cm³": 5.53}, "charge": "−1", "hydrogen_is": "H on metal", "atoms_within_4_Å_of_the_defect_or_described_below,_by_their_numbers_in_this_cell,_xyz_in_Å": "H 174: 0.00 0.00 0.00; Ga 36: 0.33 1.42 -0.60; Ga 29: -1.95 -0.67 0.50; O 144: -1.13 -2.29 0.76; O 157: -1.88 0.32 2.03; O 129: -0.72 1.78 -2.05; O 123: 0.01 2.73 0.70; O 173: -0.61 -1.32 -2.42; O 143: 2.58 -0.81 0.88; O 88: -2.63 0.05 -1.08; O 80: 2.16 1.84 -0.51; In 5: -0.39 1.71 2.58; Ga 16: -1.84 0.26 -2.78; Ga 19: 3.38 0.43 -0.28; Ga 39: 1.17 -1.43 -2.89; O 168: 1.69 0.35 -2.98; Ga 58: 2.31 -0.30 2.61; O 155: 1.73 1.46 2.72; O 141: 0.86 -1.19 3.30; Zn 62: -0.05 -2.76 2.45; In 1: 2.66 -2.71 -0.04; O 120: 1.69 -2.91 -1.83; Zn 67: 1.99 3.32 1.00", "about_this_form": ["This form came from a search for H on metal, which usually isn't the lowest at this charge: in r²SCAN a hydroxyl beside a metal–metal bond is often lower.", "The film doesn't go back once this defect is undone, so its changes include a lasting rearrangement."], "nuclei": [{"nucleus": "²H of atom 174", "is": "an H on metal", "neighbours_(and_how_many_O_each_metal_has)": "Ga at 1.58 Å (3 O), Ga at 2.12 Å (4 O); nearest O at 2.67 and 2.78 Å", "C_Q_MHz": {"r²SCAN": 0.072, "LAK": 0.075, "HSE06": 0.073}, "η": {"r²SCAN": 0.15, "LAK": 0.14, "HSE06": 0.16}}, {"nucleus": "¹⁷O of atom 157", "is": "the most changed O within 4 Å", "neighbours_(and_how_many_O_each_metal_has)": "Ga at 1.82 Å (4 O), In at 2.11 Å (5 O), In at 2.35 Å (5 O)", "from_the_defect_Å": 2.78, "in_the_perfect_film": "Ga at 1.83 Å (4 O), Ga at 1.89 Å (4 O), In at 2.20 Å (5 O)", "moved_from_there_Å": 1.7, "in_the_perfect_film_in_r²SCAN": {"C_Q_MHz": 5.87, "η": 0.27}, "C_Q_MHz": {"r²SCAN": 5.1, "LAK": 4.62, "HSE06": 5.44}, "η": {"r²SCAN": 0.53, "LAK": 0.54, "HSE06": 0.53}}, {"nucleus": "⁷¹Ga of atom 36", "is": "the nearest metal to an H on metal", "neighbours": "O at 1.83, 1.88 and 1.88 Å; H at 1.58 Å; nearest metal Zn at 2.99 Å", "from_the_defect_Å": 1.58, "in_the_perfect_film": "O at 1.82, 1.86, 1.88 and 1.89 Å; nearest metal Zn at 2.99 Å", "moved_from_there_Å": 0.31, "in_the_perfect_film_in_r²SCAN": {"C_Q_MHz": 21.2, "η": 0.69}, "C_Q_MHz": {"r²SCAN": 20.8, "LAK": 20.7, "HSE06": 21.3}, "η": {"r²SCAN": 0.21, "LAK": 0.2, "HSE06": 0.19}}], "other_atoms_within_4_Å": {"columns": "the atom (and its neighbours), its distance from the defect in Å, C_Q in MHz in the perfect film in r²SCAN, the same here in r²SCAN, LAK and HSE06, and η here in r²SCAN", "rows": ["Ga 29 (4 O and 1 H, was 4 O) 2.12 26.8 24.0 24.4 24.8 0.17", "O 144 (Ga2Zn) 2.67 6.06 5.91 5.52 6.12 0.20", "O 129 (InGa3) 2.81 -3.64 -2.54 -2.46 -2.61 0.87", "O 123 (InGa2Zn) 2.82 2.52 1.15 1.15 -1.19 0.99", "O 173 (Ga3) 2.83 4.49 4.84 4.54 4.99 0.30", "O 143 (InGa2) 2.85 5.05 5.30 4.88 5.53 0.07", "O 88 (Ga3) 2.85 5.15 5.34 5.02 5.52 0.36", "O 80 (Ga3Zn) 2.88 3.40 2.86 2.73 2.95 0.16", "In 5 (5 O) 3.12 294 116 115 121 0.56", "Ga 16 (6 O) 3.34 10.9 12.1 12.2 12.4 0.81", "Ga 19 (4 O) 3.42 20.9 -19.1 -19.2 -20.1 0.97", "Ga 39 (4 O) 3.43 13.3 12.7 12.8 13.1 0.57", "O 168 (InGa2) 3.44 5.54 5.08 4.81 5.25 0.53", "Ga 58 (4 O) 3.50 21.1 19.3 19.3 20.2 0.38", "O 155 (InGa2) 3.54 4.18 3.78 3.54 4.00 0.80", "O 141 (Ga2Zn) 3.61 5.82 5.62 5.23 5.82 0.32", "Zn 62 (4 O) 3.69 -10.9 -11.3 -11.6 -11.7 0.53", "In 1 (5 O) 3.80 -295 -306 -302 -323 0.48", "O 120 (InGa2) 3.83 6.14 6.19 5.74 6.45 0.44", "Zn 67 (4 O) 4.00 29.9 29.1 29.7 29.3 0.39"]}, "run_times": ["r²SCAN ground state, with core levels and field gradients, in VASP, 2 runs (174 to 175 atoms): 761 to 998 s each on 16 vCPUs (AMD EPYC).", "LAK ground state, with core levels and field gradients, in VASP (175 atoms): 887 s on 16 vCPUs (AMD EPYC).", "HSE06 ground state, with core levels and field gradients, in VASP (175 atoms): 2,962 s on 16 vCPUs (Intel Xeon)."]}